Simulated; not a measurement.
{"formula": "TiGeTe6", "space_group": "C2/m", "property": "large polarons", "method": {"name": "r²SCAN+rVV10, by Fröhlich's model and Feynman's solution of it, from the band masses, the Born charges and the vibrations at Γ, with the response to a field in r²SCAN", "program": "dft", "known_error": "In our tests on six simple semiconductors and halides, the electrons' coupling lay within 20% of the value that follows from measurements in five (listed by Devreese, arXiv:cond-mat/0004497) and was half of it in CuCl (whose measured phonon we took from memory), and holes, edges of d or f bands and compounds of Pb, Bi or Po weren't tested."}, "notes": ["Spin–orbit coupling is left out. Where an edge is made of the levels of Te, other than s levels, it can change that carrier's mass severalfold, and the other values change with the mass.", "Masses are in electron masses, at the polar phonons' energy from each band edge, and α is the Fröhlich coupling. The model leaves out short-range forces, which can trap a carrier whatever its α.", "Here k is in the reciprocal vectors of the cell that is given."], "caution": "Some of these results are doubtful; see the notes after them.", "structure": {"cell": {"a": 14.289, "b": 3.916, "c": 17.631, "beta": 104.96}, "sites": [["Ti", "4i", 0.2357, 0, 0.2598], ["Ge", "4i", 0.2203, 0, 0.4066], ["Te", "4i", 0.0893, 0, 0.1163], ["Te", "4i", 0.1281, 0, 0.6545], ["Te", "4i", 0.1831, 0, 0.8202], ["Te", "4i", 0.3456, 0, 0.9812], ["Te", "4i", 0.3746, 0, 0.5361], ["Te", "4i", 0.4149, 0, 0.7459]], "relaxed_in": "r²SCAN+rVV10", "starting_structure": "a calculated one from the Materials Project"}, "values": {"electron_frohlich_coupling": 0.345, "electron_polaron_binding_meV": 4.6, "electron_polaron_mass_m_e": 0.26, "hole_frohlich_coupling": null, "hole_polaron_binding_meV": null, "hole_polaron_mass_m_e": null, "mean_longitudinal_polar_phonon_meV": 13}, "ground_state": {"method": "r²SCAN+rVV10", "program": "dft", "energy_above_hull_meV_per_atom": 0, "magnetic_order": "none"}, "notes_on_the_results": {"notes": ["ε∞ is 22.73 and ε₀ is 43.6, and 1/ε∞ − 1/ε₀, as a mean over directions, is 0.0197. The longitudinal polar modes that screen most lie between 9 and 22 meV.", "Electrons, at a point near k = (1, 0.19, −0.5): the conductivity mass is 0.25, and α uses ⟨√m⟩² = 0.28. Summed over the polar modes, α is 0.34, and with a mean phonon of 13 meV the length √(ħ/2mω) is 32.3 Å. The polaron is bound by 4.6 meV, and its mass is 0.26. With the band's anisotropy, the coupling is taken to add to the polaron's mass as α = 0.39 would in a round band. By direction and band, the masses run from about 0.17 to 0.91 or more, so one mass stands for them only roughly. Another valley at the zone-boundary point k = (1, 0, −0.5), 0.05 eV further from the gap, is left out.", "Holes, at a point near k = (0.13, 0.12, −0.03): the conductivity mass is 0.25, and α uses ⟨√m⟩² = 0.32. Summed over the polar modes, α is 0.37, and with a mean phonon of 13 meV the length √(ħ/2mω) is 30.4 Å. The polaron is bound by 4.8 meV, and its mass is 0.27. With the band's anisotropy, the coupling is taken to add to the polaron's mass as α = 0.51 would in a round band. By direction and band, the masses run from about 0.15 to 2.8 or more, so one mass stands for them only roughly. None of these numbers for the holes counts as a value, since in r²SCAN+rVV10 another valley at a point near k = (0.27, 0, −0.5), or a flat stretch of the band, lies within 0.05 eV of their edge, and the model leaves that out.", "With so narrow a calculated gap, ε∞ and a light band's mass can be far off, and the polarons' values with them.", "The remaining notes are on the crystal's structure and ground state.", "In r²SCAN+rVV10, a gap as narrow as this crystal's is often half the real one, or less."]}, "run_times": {"this_property": ["r²SCAN+rVV10 finite-difference Γ-point phonons with their ground state (16 atoms, 90 k-points): 7.1 min on 16 vCPUs (AMD EPYC).", "r²SCAN DFPT permittivity and Born charges with their ground state (16 atoms, 90 k-points, 240-point k-mesh for the density and further k-points of its own for the field's response): 4.0 min on 16 vCPUs (AMD EPYC).", "r²SCAN+rVV10 single point with band energies, 9 runs (16 atoms, 60 k-points): from 8 s (bands at 1 k-point) to 53 s (bands at 393 k-points) on 16 vCPUs (AMD EPYC), summing to 3.0 min.", "Together these used 3.8 vCPU-hours."]}}